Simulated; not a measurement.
{"formula": "Sc2Mn3Ru", "space_group": "P6_3/mmc", "property": "optical response and colour of a metal", "method": {"name": "r²SCAN", "program": "dft", "known_error": "In our tests on 21 metals, its reflectance near 633 nm missed the measured one by 4 percentage points in the median, but by 19 to 28 in copper, TiN and AuAl₂, and in an earlier test by 38 in VN."}, "notes": ["The spectrum is that of independent particles, without local fields or spin–orbit coupling. The free electrons' damping isn't calculated, but taken as 0.1 eV. The transitions between bands are smeared by 0.1 eV, and their lifetimes, which would smooth peaks and dips, are left out.", "A reflectance is a flat surface's at normal incidence, and the colour is that of its mirror reflection in daylight. They and ε are means over polarisations. The film is free-standing and has that mean ε, and the sunlight is AM1.5G. The sphere is far smaller than the wavelength, and a value for a range is a mean over photon energy.", "These are the figures of the magnetic order that is given, and can change much with that order. The plasma energy and colour can be far off if the moments are false. Its magnetic order, with its orbitals, has less symmetry than the structure, and so adds to any difference between polarisations. Domains, or warmth, would average that part out.", "The lowest plasmon is taken as the first energy at which ε₁ rises through zero with an ε₂ under 2, or under 5 if that zero is sharp. The strongest peak of energy loss can lie far higher. Over 8 eV ε₁ often grazes zero, so the plasmon can be many eV wide, and another zero could have counted. Its energy hasn't been tested against measurement.", "The remaining notes are on the crystal's structure and ground state.", "A non-collinear magnetic order, of which none was calculated, may be lower.", "r²SCAN can give a metal moments that are too large, or that the real one lacks, and can choose the wrong order.", "r²SCAN's large moments on Mn made several metals' volumes over 5% too large in our tests."], "caution": "The crystal's structure or ground state is in some doubt; see the notes after the results.", "values": {"unscreened_plasma_energy_of_free_electrons_eV": 1.67, "polarisation_of_plasmon_and_onset": "across c", "lowest_plasmon_eV": 9.4, "interband_onset_eV": null, "reflectance_percent": {"450 nm": 51, "550 nm": 55, "633 nm": 59, "650 nm": 59}, "permittivity_at_633_nm": {"ε1": -2.0, "ε2": 25}, "interband_ε2": {"0.5 eV": 63, "0.75 eV": 57, "1 eV": 41, "1.25 eV": 37, "1.5 eV": 31, "2 eV": 23, "3 eV": 17, "5 eV": 8.2}, "plasmonic_quality_−ε1/ε2_at_633_nm": 0.08, "colour_CIELAB": {"L*": 79, "a*": 1, "b*": 4, "C*": 4}, "sunlight_absorbed_by_an_opaque_piece_percent": 42, "daylight_through_a_10_nm_film_percent": 21, "width_of_hyperbolic_range_eV": null, "absorption_of_a_small_sphere_in_water_um2_per_um3": {"400 to 700 nm": 14, "700 to 1350 nm": 4.0}, "mean_interband_ε2_from_800_to_2500_nm": 45}, "structure": {"cell": {"a": 5.121, "c": 8.595}, "sites": [["Sc", "4f", "1/3", "2/3", 0.0616], ["Mn", "6h", 0.8302, 0.6604, 0.25], ["Ru", "2a", 0, 0, 0]], "relaxed_in": "r²SCAN", "starting_structure": "a calculated one from the Alexandria database"}, "ground_state": {"method": "r²SCAN", "program": "dft", "energy_above_hull_meV_per_atom": 3, "magnetic_order": "antiferromagnetic", "kind_of_order_is_decided_in_this_method": false}, "notes_on_the_results": {"notes": ["The free electrons' plasma energy is 1.67 eV (1.7 across c and 1.6 along c). The plasmon is given for light polarised across c, where the crystal conducts best. That polarisation's ε₁ first rises through zero at 0.10 eV, but with an ε₂ of 208 that is too damped to count as a plasmon. The lowest zero that is sharp, or has little loss, is the plasmon at 9.40 eV.", "For light polarised across c, the ε₂ of the transitions between bands is already over 1 at 0.3 eV, the lowest energy that is looked at, so no onset is given. A clear window, in which it stays under 1 just above the plasmon, is looked for only where the plasmon lies under 5 eV.", "At 633 nm, by axis, ε is 0.39 + 24i across c and −6.7 + 25i along c. Depending on the polarisation, it reflects 57% across c and 63% along c, a contrast of 6 points.", "The absorption of a small sphere of it in water has no strong, clear peak between 0.5 and 5 eV, but rises to 64 μm² per μm³ by 5 eV. The sphere's plasmon needs ε₁ near −3.5 and a small ε₂.", "From 1.28 eV to 2.86 eV, ε₁ is negative for one polarisation and positive for another, and that is the widest of several such stretches. But to count as hyperbolic it has to be larger in size than ε₂ in both, and no such range is 0.05 eV wide. Within that stretch it comes nearest at 1.86 eV, where ε is 1.6 + 26i across c and −5.3 + 30i along c.", "The order of its spins splits polarisations that the structure makes alike, so its contrast between polarisations and any hyperbolic range may owe something to that order, and aren't given as values.", "The remaining notes are on the crystal's structure and ground state.", "The magnetic order is undecided, since the lowest states are too close to rank with confidence.", "In its magnetic order, a distortion strains the crystal by up to 2.7% and shifts atoms by up to 0.08 Å, which is averaged out in the structure that is given."]}, "run_times": {"this_property": ["r²SCAN single point with independent-particle optics (12 atoms, 600 k-points, 204 bands, k·p interpolation between the k-points, spin-polarised): 2.6 min on 16 vCPUs (AMD EPYC)."]}}